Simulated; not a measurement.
{"property": "formation energy and charge levels of a defect in a 2D semiconductor or insulator", "host": "monolayer WSe₂ (2H) under 4% biaxial tension", "formula": "WSe2", "defect": "an adatom of W", "symbol": "W_ad", "series": ["Adatoms on monolayer WSe₂ under 4% biaxial tension, with what is put in changing", "W_ad in monolayer WSe₂, with the biaxial strain changing"], "method": "Plane-wave PAW DFT in our DFT code, on a free-standing monolayer that repeats only in its plane, with no symmetry and no vibrations. r²SCAN+rVV10 made 175 rough relaxations in a cell of 48 sites at one k-point, from different sites, remade bonds, random moves and net spins, and from the lowest neutral shapes among 120 relaxations in the learned potential PET-MAD and in another. r²SCAN+rVV10 relaxed the lowest few at each charge in the main cell of 108 sites at Γ, and HSE06, which has no dispersion here, relaxed the lowest few of those, and each charge's shape at the next. r²SCAN+rVV10 also tried HSE06's lowest. rev-vdW-DF2 relaxed only r²SCAN+rVV10's lowest, or failing that HSE06's. Each of these three functionals has its own lattice, which is strained and held. Forces were brought under 0.025 eV/Å. The charges from −2 to +2 were tried. The screened hybrid is a single point on HSE06's structure. It is r²SCAN with a share of exact exchange that follows the sheet's calculated screening, from 6% at short range to 100% at long range. Spin–orbit coupling is only in the values that name it, which are single points with any moment along the normal. Each listed charge's lowest state in the main cell was tested by our DFT code's search for lower electronic states. A charged cell is corrected to a lone defect by our own form of the dielectric-slab correction (after Komsa and others, Phys. Rev. X 4, 031044), with r²SCAN+rVV10's static polarisabilities and the far atoms' potentials.", "lab_check_and_known_error": "This kind missed its lab check for levels, sites and ionisation energies, and passed it for the type of doping. The levels were measured by tunnelling in Mo and W dichalcogenides on substrates, while these sheets are free, and are themselves uncertain by 0.1 to 0.35 eV. With spin–orbit shifts added, HSE06's one-electron levels missed 21 measured depths by 0.30 eV on average (14% of the gap, against a mark of 10%), mostly by being shallower, and ordered 87% of clearly different pairs rightly. Its charge transition levels missed 12 by 0.29 eV (15%), the screened hybrid's by 0.27 (14%), and both ordered only 55% rightly. HSE06 had the measured type of doping in 24 of 26 cases, and the site, shape or spin in 10 of 14, some of them measured on thicker crystals, and two hosts' ionisation energies missed by 3% on average. Before doubtful measurements were set aside those were 25 of 29, 10 of 15 and, for three hosts, 6%. No formation energy was checked against a measurement. In r²SCAN+rVV10, and mostly in Mo and W dichalcogenides, a cell about twice as large moved formation energies and levels by 0.02 eV on average (under 1% of the mean energy or gap), though a shallow carrier's can move by 0.2. In that functional VASP repeated 49 formation energies to 0.02 eV on average (0.7% of their mean size), and 99 levels to under 0.01 eV (0.3% of the gap). In 59 cases from across this kind, a search with three times the starts found an HSE06 state that was over 0.1 eV lower (4% of a typical gap) at 10 of 195 charges, by up to 0.85 eV, though at none in a Mo or W dichalcogenide.", "definitions": "A defect counts as named while its guests stay near their sites and no other atom leaves its own by most of a bond. Other defects of the same atoms, such as swaps, weren't searched in full. Charge transition levels are thermodynamic, between the lowest shapes and spins found at each charge, and include the weakly screened energy of charging a sheet in vacuum. Of the band gaps, only the screened hybrid's and G₀W₀'s have that energy too, so a level just beyond another method's edge (a negative depth) can be inside a free sheet's gap. The screened hybrid's depths can be a few tenths of an eV too large, as its gap is mostly wider than G₀W₀'s and lacks spin–orbit coupling. A substrate or a dielectric would narrow the gap, and make donors and acceptors shallower. A carrier spreads over the cell if its mean weight on the outer half of the atoms is over 60% of that on all. A charge that is only such a carrier isn't counted, and a method that doesn't hold a charge has no value for its levels. A defect that is positive at mid-gap acts as a donor, and one that is negative as an acceptor, while a neutral one may still be a deep trap. There two charges are given where a level lies within 0.1 eV, and a neutral defect's spread carrier counts as given up. The screening length is 2π times the in-plane polarisability. One-electron levels are Kohn–Sham eigenvalues above that method's valence band, aligned by the far atoms with no charge correction. They're among the ten bands on either side of the last filled one, less those that spread over the cell. Without spin or spin–orbit coupling each holds two electrons. HSE06's solid reservoirs have r²SCAN+rVV10's cells, which are scaled to its own minimum unless they hold layers, chains or molecules. In a limit that is rich in one of the host's elements, the monolayer sets the other's, and no further compound is considered. A method in which the monolayer is unstable against its elements has no such limits. Heights count from the bent sheet, and nearest atoms are in Å from the defect's middle, with z along the normal. Moments are Hirshfeld's. A small v is a vacancy.", "notes": ["In HSE06 and r²SCAN+rVV10 neutral W_ad is metastable, since the same atoms are lower as another defect, which is described at the end. No barrier between them was calculated, and no other neutral value is of that form.", "In HSE06 the level to the charge +2 lies well inside the valence band, and isn't listed.", "In HSE06 the level to the charge -1 lies well inside the conduction band, and isn't listed.", "At the charge -2, HSE06 didn't hold a further electron at the defect, though a run held it with the same atoms as another defect."], "host_values": {"lattice_constants_Å": {"HSE06": [3.419], "r²SCAN+rVV10": [3.431], "rev-vdW-DF2": [3.437]}, "bonds_in_HSE06_Å": {"W–Se": [2.55]}, "band_gap_eV": {"HSE06": 1.49, "screened hybrid": 1.95, "r²SCAN+rVV10": 1.12, "rev-vdW-DF2": 1.09, "r²SCAN+rVV10 with spin–orbit coupling": 0.96}, "valence_band_from_the_vacuum_eV": {"HSE06": -5.59, "screened hybrid": -5.85, "r²SCAN+rVV10": -5.4, "rev-vdW-DF2": -5.42, "r²SCAN+rVV10 with spin–orbit coupling": -5.26}, "static_screening_length_in_r²SCAN+rVV10_Å": 47.7, "formation_energy_eV_per_formula_unit": {"HSE06": -1.8, "r²SCAN+rVV10": -1.48, "rev-vdW-DF2": -1.35}}, "formation_energy_when_neutral_eV": {"caution": "Some of these results are doubtful; see the notes after them.", "from bcc W": {"HSE06": 5.44, "r²SCAN+rVV10": 5.39, "rev-vdW-DF2": 5.13}, "W-rich": {"HSE06": 5.44, "r²SCAN+rVV10": 5.39, "rev-vdW-DF2": 5.13}, "Se-rich": {"HSE06": 7.25, "r²SCAN+rVV10": 6.88, "rev-vdW-DF2": 6.49}, "notes_on_the_results": {"caution": ["At the charge 0 the adatom has sunk in and pushed the atom under it towards the other face, nearly as a split interstitial, so this isn't a plain adatom's value. At the charge 0 the same atoms were 2.4 eV lower as another defect, in HSE06, which isn't counted."]}}, "energy_released_as_the_free_neutral_atom_joins_the_sheet_eV": {"HSE06": 2.22, "r²SCAN+rVV10": 2.96, "rev-vdW-DF2": 3.6}, "charge_with_the_Fermi_level_at_mid_gap": {"HSE06": "0", "screened hybrid": "0", "r²SCAN+rVV10": "0", "rev-vdW-DF2": "0"}, "charges_stable_within_the_gap": {"HSE06": [1, 0], "screened hybrid": [1, 0]}, "charge_transition_levels": [{"transition": "(+1/0)", "caution": "Some of these results are doubtful; see the notes after them.", "from_the_vacuum_eV": {"HSE06": -5.36, "screened hybrid": -5.36, "r²SCAN+rVV10": -5.38, "rev-vdW-DF2": -5.43, "r²SCAN+rVV10 with spin–orbit coupling": -5.38}, "above_the_valence_band_eV": {"HSE06": 0.23, "screened hybrid": 0.49, "r²SCAN+rVV10": 0.02, "rev-vdW-DF2": -0.01, "r²SCAN+rVV10 with spin–orbit coupling": -0.12}, "below_the_conduction_band_eV": {"HSE06": 1.26, "screened hybrid": 1.47, "r²SCAN+rVV10": 1.1, "rev-vdW-DF2": 1.1, "r²SCAN+rVV10 with spin–orbit coupling": 1.08}, "notes_on_the_results": {"caution": ["At the charge 0 the adatom has sunk in and pushed the atom under it towards the other face, nearly as a split interstitial, so this isn't a plain adatom's value. At the charge +1 the same atoms were 1.0 eV lower as another defect, in HSE06, which isn't counted. At the charge 0 the same atoms were 2.4 eV lower as another defect, in HSE06, which isn't counted."]}}], "agreement_of_the_methods": "HSE06, r²SCAN+rVV10 and rev-vdW-DF2 agree on the sign of the formation energy from the elements, and span 0.31 eV, or 6% of the largest. HSE06, screened hybrid, r²SCAN+rVV10 and rev-vdW-DF2 agree on its charge at mid-gap. From the vacuum, the 4 functionals' (+1/0) levels span 0.07 eV, or 5% of HSE06's gap.", "states": [{"charge": 1, "method": "HSE06", "net_spin_μB": 1, "structure": "One W lies 1.61 Å from the sheet's middle plane, in a hollow, with 3 W at 2.34 and 3.02 (×2) Å and 4 Se at 2.43 (×2) and 2.71 (×2) Å. Of the host's atoms, these have drawn apart: Se–W from 2.55 to 3.65 Å (×2).", "largest_moments_μB": ["W 0.47", "W 0.22", "W 0.21"], "Bader_charges_e": ["W +0.74"], "one_electron_levels_in_the_gap_eV": {"HSE06": ["1.16: up, empty, 76% on W, 24% on Se", "1.42: up, empty, 72% on W, 28% on Se", "0.00: down, filled, 67% on W, 33% on Se", "0.95: down, empty, 72% on W, 28% on Se", "1.30: down, empty, 78% on W, 22% on Se"], "r²SCAN+rVV10 with spin–orbit coupling": ["0.34: empty", "0.65: empty", "0.76: empty", "0.91: empty"]}, "charge_correction_eV": 0.72, "nearest_atoms": ["W 0.00 0.00 1.61", "W -0.89 -0.52 -0.49", "Se 1.27 -2.03 2.03", "Se -1.12 2.11 2.03", "Se 2.34 1.35 1.81", "Se -2.35 -1.36 1.44", "W 0.66 2.57 0.18", "W 2.56 -0.71 0.18", "Se 0.98 -1.67 -1.62", "Se -0.95 1.68 -1.62"]}, {"charge": 0, "method": "HSE06", "net_spin_μB": 0, "structure": "One W lies 1.48 Å from the sheet's middle plane, in a hollow, with 3 W at 2.33 and 2.95 (×2) Å and 4 Se at 2.44 (×2), 2.68 and 2.76 Å. Of the host's atoms, these have drawn apart: Se–W from 2.55 to 3.69 Å (×2). The sheet bends by 0.2 Å across the cell.", "Bader_charges_e": ["W +0.70"], "one_electron_levels_in_the_gap_eV": {"HSE06": ["0.16 (×2): up, filled, 66% on W, 34% on Se", "1.32: up, empty, 75% on W, 25% on Se", "0.16 (×2): down, filled, 66% on W, 34% on Se", "1.32: down, empty, 75% on W, 25% on Se"], "r²SCAN+rVV10 with spin–orbit coupling": ["0.04 (×2): filled", "0.09 (×2): filled", "0.79 (×2): empty"]}, "nearest_atoms": ["W 0.00 0.00 1.47", "W -1.00 -0.57 -0.56", "Se -1.16 2.08 2.01", "Se 1.22 -2.04 2.01", "Se 2.30 1.33 1.82", "Se -2.39 -1.38 1.40", "W 2.55 -0.78 0.23", "W 0.60 2.60 0.23", "Se 0.95 -1.70 -1.61", "Se -1.00 1.67 -1.61", "Se 2.31 1.33 -1.33"], "next_states_found": [{"higher_by_eV": {"HSE06": 0.27}, "net_spin_μB": 2, "structure": "One W lies 1.53 Å from the sheet's middle plane, in a hollow, with 3 W at 2.30 and 3.06 (×2) Å and 4 Se at 2.42 (×2), 2.79 and 2.84 Å. Of the host's atoms, these have drawn apart: Se–W from 2.55 to 3.67 Å (×2)."}, {"higher_by_eV": {"HSE06": 0.53}, "net_spin_μB": 0, "structure": "One W lies 0.18 Å beyond the sheet's outer plane of atoms, in line with a site of W along the normal, with 3 W at 2.24 and 3.76 (×2) Å and 3 Se at 2.40 (×2) and 2.54 Å. Of the host's atoms, these have drawn apart: Se–W from 2.55 to 3.58 Å (×2)."}]}], "lowest_neutral_shapes_of_the_search": [{"method": "r²SCAN+rVV10, roughly, in the small cell", "above_the_lowest_eV": 0.0, "net_spin_μB": 2, "structure": "One W lies 1.51 Å from the sheet's middle plane, in a hollow, with 3 W at 2.31, 3.00 and 3.02 Å and 4 Se at 2.41 (×2) and 2.84 (×2) Å. Of the host's atoms, these have drawn apart: Se–W from 2.56 to 3.67 Å and Se–W from 2.56 to 3.69 Å."}, {"method": "r²SCAN+rVV10, roughly, in the small cell", "above_the_lowest_eV": 0.28, "net_spin_μB": 0, "structure": "One W lies 0.17 Å beyond the sheet's outer plane of atoms, in line with a site of W along the normal, with 3 W at 2.25 and 3.74 (×2) Å and 3 Se at 2.39 (×2) and 2.52 Å. Of the host's atoms, these have drawn apart: Se–W from 2.56 to 3.58 Å and Se–W from 2.56 to 3.60 Å."}, {"method": "r²SCAN+rVV10, roughly, in the small cell", "above_the_lowest_eV": 0.75, "net_spin_μB": 2, "structure": "One W lies 0.36 Å beyond the sheet's outer plane of atoms, in a hollow, with 3 Se at 2.36 and 2.48 (×2) Å and 3 W at 2.41, 3.68 and 3.70 Å. Of the host's atoms, these have drawn together: W–W from 3.43 to 2.98 Å and W–W from 3.43 to 2.99 Å. Of the host's atoms, these have drawn apart: Se–W from 2.56 to 4.06 Å."}, {"method": "r²SCAN+rVV10, roughly, in the small cell", "above_the_lowest_eV": 1.18, "net_spin_μB": 6, "structure": "One W lies 1.51 Å beyond the sheet's outer plane of atoms, in line with a site of W along the normal, with 3 Se at 2.56 Å and 1 W at 3.06 Å."}], "the_same_neutral_atoms_as_another_defect": {"lower_by_eV": {"HSE06": 2.38, "r²SCAN+rVV10": 2.12}, "method": "HSE06", "net_spin_μB": 0, "structure": "One W lies in the sheet's middle plane, in a hollow, with 6 Se at 2.53 (×2), 2.60 (×2) and 2.70 (×2) Å and 3 W at 2.60 (×2) and 2.74 Å. One W lies in the sheet's middle plane, in a hollow, with 6 Se at 2.53 (×2), 2.60 (×2) and 2.70 (×2) Å and 3 W at 2.60 (×2) and 2.74 Å. A site of W is empty, and around it Se–Se is 3.20 (×2), 3.31, 3.69 (×2) and 3.84 (×4) Å, against 3.23 and 3.42 Å in the perfect sheet."}, "run_times": ["r²SCAN+rVV10 single point in our DFT code (48 atoms): 34 s on 4 vCPUs (Intel Xeon).", "r²SCAN+rVV10 rough relaxations of the search, up to eight in turn, in our DFT code, 31 runs (49 atoms): 83 to 12,712 s each on 4 vCPUs (AMD EPYC, Intel Xeon).", "relaxations with a learned potential, and not DFT (49 atoms): 5 s on one shared H100.", "relaxations with the learned potential PET-MAD, and not DFT (49 atoms): 163 s on 16 vCPUs (AMD EPYC).", "r²SCAN+rVV10 single point in our DFT code, 5 runs (108 to 109 atoms): 76 to 345 s each on 16 vCPUs (Intel Xeon, Intel Xeon 6975P-C).", "r²SCAN+rVV10 relaxation in our DFT code, 14 runs (109 atoms): 69 to 768 s each on 16 vCPUs (AMD EPYC, Intel Xeon).", "HSE06 single point in our DFT code (108 atoms): 291 s on 16 vCPUs (AMD EPYC 9755).", "HSE06 relaxation in our DFT code, 17 runs (109 atoms): 13 to 56 s each on one H100.", "r²SCAN+rVV10 search for a lower electronic state in our DFT code, 4 runs (109 atoms): 283 to 405 s each on 16 vCPUs (AMD EPYC).", "HSE06 search for a lower electronic state in our DFT code, 4 runs (109 atoms): 50 to 80 s each on one H100.", "screened hybrid single point in our DFT code (108 atoms): 25 s on one H100.", "screened hybrid single point with a search for a lower electronic state in our DFT code, 3 runs (109 atoms): 64 to 133 s each on one H100.", "rev-vdW-DF2 single point in our DFT code (108 atoms): 64 s on 16 vCPUs (Intel Xeon).", "rev-vdW-DF2 relaxation with a search for a lower electronic state in our DFT code, 3 runs (109 atoms): 147 to 385 s each on 16 vCPUs (AMD EPYC, Intel Xeon).", "r²SCAN+rVV10 spin–orbit single point in our DFT code (108 atoms): 15 s on one H100.", "r²SCAN+rVV10 spin–orbit single point with a search for a lower electronic state in our DFT code, 3 runs (109 atoms): 27 to 57 s each on one H100."]}